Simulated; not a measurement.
{"formula": "MgMnGa2", "space_group": "P4/mmm", "property": "altermagnetism and spin splitting", "method": {"name": "r²SCAN", "program": "dft", "known_error": "Its classing of a given order agreed with a second analysis for all 137 antiferromagnets in our tests, so it is as sure as the calculated order and structure."}, "notes": ["The remaining notes are on the crystal's structure and ground state.", "r²SCAN can give a metal moments that are too large, or that the real one lacks, and can choose the wrong order."], "caution": "The crystal's structure or ground state is in some doubt; see the notes after the results.", "values": {"is_altermagnet": false, "largest_spin_moment_within_a_sphere_μB": 3.62}, "structure": {"cell": {"a": 2.881, "c": 7.814}, "sites": [["Mg", "1a", 0, 0, 0], ["Mn", "1b", 0, 0, 0.5], ["Ga", "2h", 0.5, 0.5, 0.2716]], "relaxed_in": "r²SCAN", "starting_structure": "a calculated one from the Alexandria database"}, "ground_state": {"method": "r²SCAN", "program": "dft", "energy_above_hull_meV_per_atom": 66, "magnetic_order": "antiferromagnetic", "kind_of_order_is_decided_in_this_method": false}, "notes_on_the_results": {"notes": ["In the calculated order, spins are parallel out to 6.44 Å, and opposed in all of the Mn–Mn pairs at 7.81 Å and in none at 8.15 Å. The real crystal's pattern can be another.", "It isn't an altermagnet, since a translation takes one spin's atoms to the other's, which makes the two spins' bands the same at every k-point. None of the orders that were searched is one.", "The remaining notes are on the crystal's structure and ground state.", "The magnetic order is undecided, since the lowest states are too close to rank with confidence."]}}